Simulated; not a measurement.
{"formula": "Pd2HfAl", "space_group": "Fm-3m", "property": "the elastic constants, and the bulk, shear and Young's moduli, in a hybrid", "method": {"name": "small strains in a hybrid, starting from the crystal as relaxed in PBE0", "program": "dft", "run_in": "PBE0", "as_run": ["There are no elastic constants in PBE0. A strained cell's energy doesn't fit a stress that is linear in the strain, as happens near an instability. That was in r²SCAN at PBE0's lattice, where the cells are first relaxed, so none was run in PBE0."], "in_general": "The crystal is strained slightly along each independent direction, in the hybrid that relaxed it and its own magnetic order. Each cell's atoms are relaxed on a coarse k-mesh, and r²SCAN's change of stress on a fine one corrects for that, except in a magnetic or correlated insulator, or where a strain nearly closes r²SCAN's gap. The moduli are Hill's means at 0 K. The DFT code relaxes the crystal and each strained cell's atoms, and gives the stresses. Our own scripts combine them and fit the constants."}, "values": {"bulk_modulus_in_GPa": null, "shear_modulus_in_GPa": null, "Young's_modulus_in_GPa": null}, "structure": {"cell": {"a": 6.394}, "sites": [["Pd", "8c", 0.25, 0.25, 0.25], ["Hf", "4a", 0, 0, 0], ["Al", "4b", 0.5, 0.5, 0.5]], "relaxed_in": "PBE0", "starting_structure": "a calculated one from the Materials Project"}, "notes_on_the_results": {"notes": ["There are no elastic constants in PBE0. A strained cell's energy doesn't fit a stress that is linear in the strain, as happens near an instability. That was in r²SCAN at PBE0's lattice, where the cells are first relaxed, so none was run in PBE0."]}, "run_times": {"this_calculation": ["r²SCAN relaxation in a fixed cell for the elastic constants (4 atoms, 16×16×16 k-mesh, 1 step): 13 s on 4 vCPUs (Intel Xeon).", "r²SCAN relaxation in a fixed cell for the elastic constants, 2 runs (4 atoms, 16×16×16 k-mesh): 35 s (5 steps) and 55 s (4 steps) on 16 vCPUs (AMD EPYC).", "Together these used 25 vCPU-minutes."]}}